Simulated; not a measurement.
{"formula": "Ni20Ga3B6", "space_group": "Fm-3m", "property": "dilute substitutional solute", "of": {"solute": "O", "on_the_site_of": "B"}, "method": {"name": "r²SCAN supercell, relaxed in a fixed cell and corrected for its strain", "program": "dft", "known_error": "In pure non-magnetic metals, plain r²SCAN missed 22 measured heats of solution by 0.13 eV on average and up to 0.5, 32 changes of volume by 0.6 Å³ and up to 3.8, with transition metals' the worst, and 18 bindings with a vacancy by 0.07 eV and up to 0.2, and all three heats at saturation were 0.3 to 0.7 eV too high; no compound was checked."}, "notes": ["One atom of O took the place of one of B in a supercell of 116 atoms that repeats every 10.4 Å, and the atoms were relaxed in the fixed cell."], "values": {"replaces": "B", "heat_of_solution_from_its_element_eV": 0.46, "chemical_potential_of_the_replaced_atom_for_that_heat_from_its_element_eV": -0.88, "heat_of_solution_at_saturation_eV": 4.12, "change_of_volume_Å3_per_solute_atom": 2.1}, "structure": {"cell": {"a": 10.4}, "sites": [["Ni", "32f", 0.3822, 0.3822, 0.3822], ["Ni", "48h", 0, 0.1688, 0.1688], ["Ga", "4a", 0, 0, 0], ["Ga", "8c", 0.25, 0.25, 0.25], ["B", "24e", 0.2761, 0, 0]], "relaxed_in": "r²SCAN", "starting_structure": "a calculated one from the Materials Project"}, "ground_state": {"method": "r²SCAN", "program": "dft", "energy_above_hull_meV_per_atom": 0, "magnetic_order": "none"}, "notes_on_the_results": {"notes": ["Its heat of solution on B is 0.46 eV, counted from O₂ molecules. That is for the growth of the host that favours the solute most, with a chemical potential, counted from the element at 0 K, of −0.88 eV for B, in equilibrium with solid Ni₂₁Ga₂B₆ from the Materials Project and solid Ni₃Ga from the Materials Project. At saturation the heat on B is 4.12 eV, with chemical potentials, counted from the elements at 0 K, of −3.65 eV for O and −0.88 eV for B, in equilibrium with solid Ni₂₁Ga₂B₆ from the Materials Project, solid B₂O₃ from the Materials Project and solid Ni₃Ga from the Materials Project. The higher the heat at saturation, the less dissolves there. The other elements' sites weren't calculated, and may be cheaper.", "Relaxing moves the nearest atoms: 8 Ni by 0.05 Å outwards. The O ends 0.11 Å off the site, and as nearest neighbours has 8 Ni at 2.04 to 2.20 Å. By the cell's stress and the host's bulk modulus, each atom of O would swell the crystal by 2.1 Å³, or 22% of a mean atom's volume. This state has no moments, and no run started with one on the solute.", "No site between the atoms was calculated. The cell was relaxed again after the O had been pushed 0.3 Å off its place, so that no symmetry could hold it. That gained no more than 0.02 eV. A lower form may still have been missed. Zero-point motion and the entropy of vibrations are left out."]}, "run_times": {"this_property": ["Choice of a supercell, 2 runs: 1 to 2 s each on 16 vCPUs (AMD EPYC).", "r²SCAN single point, 5 runs: from 11 s (29 atoms, 8×8×8 k-mesh) to 7.0 min (116 atoms, 128 k-points) on 16 vCPUs, summing to 10 min.", "r²SCAN relaxation in a fixed cell, 3 runs (116 atoms, 3×3×3 k-mesh): from 66 s to 7.5 min (both of those: 5 steps) on 16 vCPUs, summing to 9.9 min.", "Together these used 5.3 vCPU-hours.", "Its runs, timed or not, include those on the perfect crystal, but not any shared ones behind its elements' energies and its competing phases."]}}